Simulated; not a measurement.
{"property": "XPS core-level shifts at a defect", "host": "Hf₀.₅Zr₀.₅O₂ in hafnia's polar orthorhombic form, with Hf and Zr in alternate (001) planes", "formula": "HfZrO4", "space_group": "Pc", "defect": "C on a site of O next to W on a site of Hf", "symbol": "C_O–W_Hf(-2)", "charge": -2, "series": ["Core-level shifts of C in Hf₀.₅Zr₀.₅O₂ in hafnia's polar orthorhombic form, with Hf and Zr in alternate (001) planes", "Core-level shifts of W in Hf₀.₅Zr₀.₅O₂ in hafnia's polar orthorhombic form, with Hf and Zr in alternate (001) planes", "Core-level shifts of the host's atoms around a guest on a site of O next to W on a site of Hf in Hf₀.₅Zr₀.₅O₂ in hafnia's polar orthorhombic form, with Hf and Zr in alternate (001) planes"], "method": "Every value is calculated by DFT, and not measured, in the plane-wave PAW program VASP 6.6.1. The cell has 144 sites, on a lattice from r²SCAN in our DFT code, with one mean-value k-point, a cutoff of 410 eV and the PAW files C, Hf_sv_GW, O, W_sv and Zr_sv. The start is the lowest state of this charge in an earlier search of many sites, shapes and spins, in r²SCAN and HSE06. Its relaxation is in the meta-GGA r²SCAN, as a closed shell. That state's bonds, charges and core levels are used to choose at most three atoms, within 5.5 Å of the defect. On that structure, r²SCAN, the screened hybrid HSE06 and the GGA PBEsol give each one's binding energy as the difference of two total energies (ΔSCF), without and with a whole core hole. Its electron leaves the cell, the valence electrons relax, and the atoms and the other core electrons are held. The hole has no spin, and there is no spin–orbit coupling. Such an energy holds a constant of the PAW file, so only its shift is given, from a reference in the same supercell. Our own code aligns each cell with the perfect one by its far atoms' core levels, and takes out the potential of a charged defect's images, as Kumagai and Oba's point charges (Phys. Rev. B 89, 195205) in the crystal's calculated static permittivity. Bader charges are from critic2, with the smooth valence density summed in the whole density's basins, so they can differ from all-electron ones. The warm-ups start from neutral atoms' density, which in a charged cell draws a harmless warning from VASP's mixer (BRMIX).", "definitions": "A positive shift is to a higher binding energy. It's that between two peaks of one sample, with one Fermi level, in the limit of few defects. A defect that moves the Fermi level also moves all the peaks together, which isn't counted. A charged defect's own potential is counted, with no screening by free carriers or by a nearby defect of the other sign. The initial-state part is from the Kohn–Sham core level in the ground state, and the screening part is the rest, which is negative where the electrons screen the hole better than at the reference. The final state is the one that an SCF with a closed shell reached, and there are no satellites, widths or intensities. Few atoms lie beside a dilute defect, so a shift doesn't show that its peak could be seen. A small v is a vacancy.", "lab_check": "This method missed its lab check, whose mark was a mean miss of 25%. On 36 shifts of a host's atom with one or two known bonds changed, r²SCAN's mean miss was 0.63 eV, or 56% of the measured shifts' mean size (59% in HSE06 and 52% in PBEsol). Of the 34 that were measured at 0.3 eV or more, it gave 33 the right sign and 1 almost no shift, but it gave the smaller shift of Si–H in silicon the wrong sign. All are lines of O, C, Si, Ge or As, so no metal's line was checked, and none was measured at a lone defect in a bulk crystal. They are of the same bond at a surface, at an interface or in a film, where its strain, screening and charge differ. Our shift was too large in 13 of the 14 where our defect was charged (mostly O–H), and too small in 15 of the 22 where it was neutral. On 6 shifts between two forms of a guest, mostly in heavily doped or implanted samples, r²SCAN's mean miss was 2.55 eV (89%), with every sign right. Most of that miss is from two shifts in SiO₂ between forms of opposite charge, which it made about 2.5 times too large.", "known_error": "In our tests in r²SCAN, a cell about twice as large moved 35 shifts at 16 charged defects by a mean 0.02 eV (1.5% of their mean size) and at most 0.08, and 12 shifts at 6 neutral ones by a mean 0.04 eV (6%) and at most 0.15, at a deep defect in silicon. A cutoff of 600 eV with harder PAW files for the light elements moved 20 shifts by a mean 0.01 eV (0.7%). Like atoms' core levels in the perfect cells differ by up to 0.04 eV, and mostly by under 0.01, so a shift of under 0.1 eV means little. Searching 61 defects again, with three times the random moves, found a lower state at 7 of their 183 stable charges (4%).", "notes": ["In our tests on a few gas molecules, this PAW file for Hf, with its frozen core, made Hf 4f shifts from the HfO₂ molecule's line about 0.3 eV (19%) larger than all-electron ΔSCF's in PySCF."], "lines": [{"line": "C 1s", "atom": "C1", "which": "the defect's own C", "neighbours_in_r²SCAN": "1 W at 1.87 Å, 2 Zr at 2.19 to 2.26 Å and 1 Hf at 2.25 Å", "Bader_charge_in_r²SCAN_e": -1.59, "against": "the line of C_O(-2) in the same crystal", "shift_eV": {"r²SCAN": 1.07, "HSE06": 1.05, "PBEsol": 1.05}, "agreement_between_methods": "The three methods agree on the sign. They span 0.02 eV, or 2% of their mean size.", "parts_in_r²SCAN_eV": {"initial_state": 1.06, "screening": 0.01}, "alignment_and_images_included_in_r²SCAN_eV": -0.02, "reference_sites_in_r²SCAN": [{"neighbours": "2 Hf at 2.09 to 2.15 Å, 2 Zr at 2.10 to 2.13 Å and 3 O at 2.63 to 2.64 Å", "Bader_charge_e": -1.77}]}, {"line": "W 4f", "atom": "W2", "which": "the defect's own W", "neighbours_in_r²SCAN": "1 C at 1.87 Å and 5 O at 2.10 to 2.21 Å", "Bader_charge_in_r²SCAN_e": 2.01, "against": "the line of W_Hf(+2) in the same crystal", "shift_eV": {"r²SCAN": -4.57, "HSE06": -5.1, "PBEsol": -4.1}, "agreement_between_methods": "The three methods agree on the sign. They span 1.00 eV, or 22% of their mean size.", "parts_in_r²SCAN_eV": {"initial_state": -4.22, "screening": -0.35}, "alignment_and_images_included_in_r²SCAN_eV": -0.55, "reference_sites_in_r²SCAN": [{"neighbours": "7 O at 1.84 to 2.19 Å", "Bader_charge_e": 3.06}]}, {"line": "Hf 4f", "atom": "Hf9", "which": "the Hf whose bonds the defect changes most, or one of several such, which is on or near a site of its own, 2.2 Å from the nearest part of the defect", "neighbours_in_r²SCAN": "6 O at 2.08 to 2.21 Å and 1 C at 2.25 Å", "Bader_charge_in_r²SCAN_e": 2.55, "against": "the line of Hf in the perfect crystal", "note": "With the hole the far atoms feel only part of the charge that they do of a hole in the perfect crystal (67% in r²SCAN and 68% in PBEsol). So some charge may have fallen towards that hole, or another final state may lie close by, and this shift is less sure.", "shift_eV": {"r²SCAN": -0.95, "HSE06": -0.96, "PBEsol": -0.9}, "agreement_between_methods": "The three methods agree on the sign. They span 0.06 eV, or 6% of their mean size.", "parts_in_r²SCAN_eV": {"initial_state": -0.57, "screening": -0.38}, "alignment_and_images_included_in_r²SCAN_eV": -0.27, "reference_sites_in_r²SCAN": [{"neighbours": "7 O at 2.04 to 2.25 Å", "Bader_charge_e": 2.66}]}], "structure_in_r²SCAN": {"shape": "One C lies on a 4-fold site of O, with 1 W at 1.87 Å, 2 Zr at 2.19 to 2.26 Å, 1 Hf at 2.25 Å and 4 O at 2.57 to 2.76 Å. One W lies 0.39 Å from a 7-fold site of Hf, with 1 C at 1.87 Å and 5 O at 2.10 to 2.21 Å. Those two atoms are 1.87 Å apart. The site of O that holds C is of kind 2 of 4, which has 2 Hf at 2.13 to 2.25 Å and 2 Zr at 2.13 to 2.26 Å in the perfect crystal.", "largest_force_eV_per_Å": 0.02, "triplet_above_the_closed_shell_at_this_structure_and_k_point_eV": 0.79, "nearest_and_most_shifted_atoms": {"columns": "atom, x, y and z (Å from the defect's middle), Bader charge (e), and initial-state shift (eV; C 1s, Hf 4f, O 1s, W 4f and Zr 3d) from its own site in the perfect crystal, or for one of the defect's own atoms from its reference", "rows": ["C1 0.314 -0.632 -0.614 -1.59 +1.06", "W2 -0.314 0.632 0.614 +2.01 -4.22", "O3 0.967 1.928 -0.420 -1.29 +0.04", "O4 -1.520 2.195 -0.121 -1.30 -0.13", "O5 -0.229 1.580 2.520 -1.30 -0.04", "O6 0.545 -0.867 1.930 -1.30 -0.08", "Zr7 -1.048 -1.676 -1.976 +2.58 -0.64", "O8 -2.007 -0.326 1.669 -1.32 -0.36", "Hf9 1.952 -1.673 0.520 +2.55 -0.57", "Zr10 1.578 0.614 -2.009 +2.58 -0.52", "O11 0.551 -0.735 -3.318 -1.34 -0.25", "O12 3.053 -0.307 -0.751 -1.35 -0.29", "O13 -2.544 -0.596 -0.917 -1.27 -0.83", "O14 1.065 -3.431 -0.142 -1.33 -0.32", "O15 -1.624 -2.806 -0.196 -1.32 -0.39", "Zr16 1.590 0.642 3.015 +2.54 -0.71", "Zr17 -1.040 -1.703 3.048 +2.65 -0.45", "Hf18 -3.355 -1.729 0.518 +2.64 -0.51", "Zr19 -3.675 0.635 -2.024 +2.65 -0.52"]}, "references": {"C_O(-2)": "One C lies on a 4-fold site of O, with 2 Hf at 2.09 to 2.15 Å, 2 Zr at 2.10 to 2.13 Å and 3 O at 2.63 to 2.64 Å. The site of O that holds C is of kind 1 of 4, which has 2 Hf at 2.12 to 2.24 Å and 2 Zr at 2.15 to 2.26 Å in the perfect crystal.", "W_Hf(+2)": "One W lies on a 7-fold site of Hf, with 7 O at 1.84 to 2.19 Å."}, "primitive_cell_Å": ["0.0000 5.0511 0.0000", "-0.0077 0.0000 5.0781", "5.2654 0.0000 -0.0080"], "supercell_matrix": [[-2, 1, -1], [1, -2, -1], [-1, -2, 1]], "nearest_image_Å": 12.5}, "run_times": ["r²SCAN relaxation in VASP, with core levels and a triplet's single point, 3 runs (144 atoms): 759 to 1,136 s each on 16 vCPUs (AMD EPYC, Intel Xeon).", "r²SCAN relaxation of the perfect cell in VASP, with core levels (144 atoms): 748 s on 16 vCPUs (AMD EPYC).", "r²SCAN single point in VASP, and its Bader charges in critic2, 4 runs (144 atoms): 210 to 341 s each on 16 vCPUs (AMD EPYC).", "r²SCAN single points without a core hole and with each, in VASP, from a semilocal warm-up, 5 runs (144 atoms): 438 to 1,071 s each on 16 vCPUs (AMD EPYC, Intel Xeon).", "HSE06 single point without a core hole, in VASP, from a semilocal warm-up, 4 runs (144 atoms): 974 to 1,476 s each on 16 vCPUs (AMD EPYC, Intel Xeon).", "HSE06 single point with a core hole, in VASP, from a semilocal warm-up, 10 runs (144 atoms): 953 to 2,445 s each on 16 vCPUs (AMD EPYC, Intel Xeon).", "PBEsol single points without a core hole and with each, in VASP, from a semilocal warm-up, 5 runs (144 atoms): 208 to 459 s each on 16 vCPUs (AMD EPYC, Intel Xeon).", "PBEsol single point without a core hole, in VASP, from a semilocal warm-up (144 atoms): 122 s on 16 vCPUs (AMD EPYC)."]}